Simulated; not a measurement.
{"formula": "La2NiPt3Si4", "space_group": "P-4m2", "property": "plasma frequency and Fermi velocity", "method": {"name": "r²SCAN", "program": "The DFT code and BoltzTraP2 26.3.1", "known_error": "In our tests on 28 metals, its plasma frequencies missed the measured ones by 13% in the median and were mostly too high, most of all in the magnets Fe and FeSn, at 1.7 and 2.6 times the measured."}, "notes": ["BoltzTraP2 interpolated the bands from 720 irreducible k-points. The sums over the Fermi surface are at 300 K, without spin–orbit coupling. The plasma frequency is Drude's, unscreened. All electrons are taken to have one mean free path λ, which isn't calculated. Correlations that make electrons heavier are left out."], "values": {"plasma_frequency_eV": 4.31, "rms_fermi_velocity_1e5_m_per_s": 4.75, "resistivity_times_mean_free_path_1e-16_ohm_m2": 13.4, "lowest_plasma_frequency_eV": 2.36, "highest_plasma_frequency_eV": 5.01, "resistivity_times_mean_free_path_along_best_axis_1e-16_ohm_m2": 10.0, "resistivity_times_mean_free_path_along_worst_axis_1e-16_ohm_m2": 39.3}, "structure": {"cell": {"a": 4.258, "c": 9.852}, "sites": [["La", "2g", 0, 0.5, 0.2507], ["Ni", "1a", 0, 0, 0], ["Pt", "1b", 0.5, 0.5, 0], ["Pt", "2g", 0, 0.5, 0.6227], ["Si", "1c", 0.5, 0.5, 0.5], ["Si", "1d", 0, 0, 0.5], ["Si", "2g", 0, 0.5, 0.8775]], "relaxed_in": "r²SCAN", "starting_structure": "a calculated one from the Alexandria database"}, "ground_state": {"method": "r²SCAN", "program": "dft", "energy_above_hull_meV_per_atom": 0, "magnetic_order": "none"}, "notes_on_the_results": {"notes": ["The plasma frequency is 5.01 eV in the ab plane and 2.36 along c, with a root mean square of 4.31. On their own k-mesh, these sums have 0.56 states per eV and atom at the Fermi level.", "The resistivity times λ is 10.0 × 10⁻¹⁶ Ω m² in the ab plane and 39.3 along c, with a harmonic mean of 13.4."]}, "run_times": {"this_property": ["r²SCAN single point with band energies (10 atoms, 256 k-points, bands at 50 k-points): 26 s on 4 vCPUs (AMD EPYC).", "r²SCAN single point with band energies, 6 runs (10 atoms, 256 k-points): from 16 s (bands at 126 k-points) to 38 s (bands at 720 k-points) on 16 vCPUs (AMD EPYC), summing to 2.2 min.", "BoltzTraP2, band interpolation and Boltzmann transport, 4 runs (10 atoms, 7 bands): from 3 s (50 irreducible k-points) to 7 s (720 irreducible k-points) on 4 vCPUs (Intel Xeon), summing to 18 s.", "Together these used 39 vCPU-minutes."]}}